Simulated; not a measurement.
{"series": "HCl splitting across the bonds of hydrogenated amorphous silicon carbide (SiC:H) with 42% H", "what_changes": "the bond", "about": "These values are gathered from the members' own records, and the series may have further members that aren't given here. A pair of members is compared in the methods that have both. The methods disagree on it if two put it in opposite orders, each by more than any stated margin, and it's otherwise too close to tell if one is within that margin. Signs are counted likewise. A percentage is null where the mean size is within the margin. Agreement between methods doesn't show that they're right.", "quantities": [{"quantity": "the lowest top over the free gas, in eV", "methods_and_checks": ["Plane-wave PAW DFT in VASP 6.6.1, at Γ, in periodic amorphous cells with no surface, which a learned potential quenched or annealed and DFT relaxed. The learned potential PET-MAD searched the bonds, and r²SCAN+rVV10 repeated a few. The other methods are single points at its structures. A molecule H–Y splits across a bond M–X, to give M–Y and X–H. It reacts, with no second one to help it, and energies have no zero-point term. A top is a path's highest saddle, and its barrier counts from the lowest minimum found before it, inside the film. A lowest value is among the few bonds that DFT repeated, and a typical one is a mean over about three near the potential's median. Energies over the free gas include the strain of making room in a cell of fixed volume, which a surface would spare, and which can outweigh the bonds' own energies in a dense film or for a large molecule. At a metal, Y usually ends among several cations, of which M is only one and needn't be the nearest, so a film's different bonds can give much the same products. In a silicate X may have no second Si, so that the reaction there cuts no bridge between two Si. These reactions missed our thin check against measurements: the lowest energies of reaction were about 1.1 eV (530%) too low, the measured ones lay between our lowest and typical ones, and one of three orders was wrong. In small molecules all four functionals put such tops about 0.2 eV (15%) under CCSD(T)'s, so their agreement doesn't bound the error. A typical value is also unsure by about 0.2 eV (11 to 27%), from the choice of bonds. In films with a metal, a harder search moved values by up to 0.4 eV (about half their size), and a large molecule's typical ones by far more."], "members": [{"member": "Si–C", "note": "By the potential, the molecule splits at another bond first at 5 of 24 random bonds, so it may have easier ways to react.", "r²SCAN+rVV10": 0.45, "r²SCAN": 0.78, "rev-vdW-DF2": 0.45, "PBE0-D3(BJ)": 0.46}, {"member": "Si–CH₃", "r²SCAN+rVV10": 0.9, "r²SCAN": 1.21, "rev-vdW-DF2": 0.86, "PBE0-D3(BJ)": 0.98}, {"member": "Si–H", "r²SCAN+rVV10": 0.69, "r²SCAN": 0.99, "rev-vdW-DF2": 0.67, "PBE0-D3(BJ)": 0.7}, {"member": "Si–Si", "r²SCAN+rVV10": 0.26, "r²SCAN": 0.56, "rev-vdW-DF2": 0.29, "PBE0-D3(BJ)": 0.35}], "agreement": {"margin": 0.1, "all methods": {"on_each_member's_sign": {"agree": 4, "disagree": 0}, "on_each_pair's_order": {"agree": 6, "disagree": 0}}, "r²SCAN against r²SCAN+rVV10": {"on_each_member's_sign": {"agree": 4, "disagree": 0}, "on_each_pair's_order": {"agree": 6, "disagree": 0}, "mean_difference": 0.31, "mean_absolute_difference_as_percent_of_the_mean_size": 53.9, "mean_absolute_difference_in_changes_between_members_as_percent_of_their_mean_size": 4.6}, "rev-vdW-DF2 against r²SCAN+rVV10": {"on_each_member's_sign": {"agree": 4, "disagree": 0}, "on_each_pair's_order": {"agree": 6, "disagree": 0}, "mean_difference": -0.0075, "mean_absolute_difference_as_percent_of_the_mean_size": 3.9, "mean_absolute_difference_in_changes_between_members_as_percent_of_their_mean_size": 10.6}, "PBE0-D3(BJ) against r²SCAN+rVV10": {"on_each_member's_sign": {"agree": 4, "disagree": 0}, "on_each_pair's_order": {"agree": 6, "disagree": 0}, "mean_difference": 0.0475, "mean_absolute_difference_as_percent_of_the_mean_size": 8.3, "mean_absolute_difference_in_changes_between_members_as_percent_of_their_mean_size": 14.4}}}, {"quantity": "the barrier at the bond with the lowest top, in eV", "methods_and_checks": ["Plane-wave PAW DFT in VASP 6.6.1, at Γ, in periodic amorphous cells with no surface, which a learned potential quenched or annealed and DFT relaxed. The learned potential PET-MAD searched the bonds, and r²SCAN+rVV10 repeated a few. The other methods are single points at its structures. A molecule H–Y splits across a bond M–X, to give M–Y and X–H. It reacts, with no second one to help it, and energies have no zero-point term. A top is a path's highest saddle, and its barrier counts from the lowest minimum found before it, inside the film. A lowest value is among the few bonds that DFT repeated, and a typical one is a mean over about three near the potential's median. Energies over the free gas include the strain of making room in a cell of fixed volume, which a surface would spare, and which can outweigh the bonds' own energies in a dense film or for a large molecule. At a metal, Y usually ends among several cations, of which M is only one and needn't be the nearest, so a film's different bonds can give much the same products. In a silicate X may have no second Si, so that the reaction there cuts no bridge between two Si. These reactions missed our thin check against measurements: the lowest energies of reaction were about 1.1 eV (530%) too low, the measured ones lay between our lowest and typical ones, and one of three orders was wrong. In small molecules all four functionals put such tops about 0.2 eV (15%) under CCSD(T)'s, so their agreement doesn't bound the error. A typical value is also unsure by about 0.2 eV (11 to 27%), from the choice of bonds. In films with a metal, a harder search moved values by up to 0.4 eV (about half their size), and a large molecule's typical ones by far more."], "members": [{"member": "Si–C", "note": "By the potential, the molecule splits at another bond first at 5 of 24 random bonds, so it may have easier ways to react.", "r²SCAN+rVV10": 0.66, "r²SCAN": 0.64, "rev-vdW-DF2": 0.63, "PBE0-D3(BJ)": 0.71}, {"member": "Si–CH₃", "r²SCAN+rVV10": 1.08, "r²SCAN": 1.11, "rev-vdW-DF2": 0.98, "PBE0-D3(BJ)": 1.17}, {"member": "Si–H", "r²SCAN+rVV10": 0.64, "r²SCAN": 0.65, "rev-vdW-DF2": 0.56, "PBE0-D3(BJ)": 0.71}, {"member": "Si–Si", "r²SCAN+rVV10": 0.58, "r²SCAN": 0.59, "rev-vdW-DF2": 0.56, "PBE0-D3(BJ)": 0.66}], "agreement": {"margin": 0.1, "all methods": {"on_each_member's_sign": {"agree": 4, "disagree": 0}, "on_each_pair's_order": {"agree": 3, "disagree": 0, "too_close_to_tell": 3}}, "r²SCAN against r²SCAN+rVV10": {"on_each_member's_sign": {"agree": 4, "disagree": 0}, "on_each_pair's_order": {"agree": 3, "disagree": 0, "too_close_to_tell": 3}, "mean_difference": 0.0075, "mean_absolute_difference_as_percent_of_the_mean_size": 2.4, "mean_absolute_difference_in_changes_between_members_as_percent_of_their_mean_size": 9.9}, "rev-vdW-DF2 against r²SCAN+rVV10": {"on_each_member's_sign": {"agree": 4, "disagree": 0}, "on_each_pair's_order": {"agree": 3, "disagree": 0, "too_close_to_tell": 3}, "mean_difference": -0.0575, "mean_absolute_difference_as_percent_of_the_mean_size": 7.8, "mean_absolute_difference_in_changes_between_members_as_percent_of_their_mean_size": 19.1}, "PBE0-D3(BJ) against r²SCAN+rVV10": {"on_each_member's_sign": {"agree": 4, "disagree": 0}, "on_each_pair's_order": {"agree": 3, "disagree": 0, "too_close_to_tell": 3}, "mean_difference": 0.0725, "mean_absolute_difference_as_percent_of_the_mean_size": 9.8, "mean_absolute_difference_in_changes_between_members_as_percent_of_their_mean_size": 8.6}}}, {"quantity": "the lowest energy of reaction, in eV", "methods_and_checks": ["Plane-wave PAW DFT in VASP 6.6.1, at Γ, in periodic amorphous cells with no surface, which a learned potential quenched or annealed and DFT relaxed. The learned potential PET-MAD searched the bonds, and r²SCAN+rVV10 repeated a few. The other methods are single points at its structures. A molecule H–Y splits across a bond M–X, to give M–Y and X–H. It reacts, with no second one to help it, and energies have no zero-point term. A top is a path's highest saddle, and its barrier counts from the lowest minimum found before it, inside the film. A lowest value is among the few bonds that DFT repeated, and a typical one is a mean over about three near the potential's median. Energies over the free gas include the strain of making room in a cell of fixed volume, which a surface would spare, and which can outweigh the bonds' own energies in a dense film or for a large molecule. At a metal, Y usually ends among several cations, of which M is only one and needn't be the nearest, so a film's different bonds can give much the same products. In a silicate X may have no second Si, so that the reaction there cuts no bridge between two Si. These reactions missed our thin check against measurements: the lowest energies of reaction were about 1.1 eV (530%) too low, the measured ones lay between our lowest and typical ones, and one of three orders was wrong. In small molecules all four functionals put such tops about 0.2 eV (15%) under CCSD(T)'s, so their agreement doesn't bound the error. A typical value is also unsure by about 0.2 eV (11 to 27%), from the choice of bonds. In films with a metal, a harder search moved values by up to 0.4 eV (about half their size), and a large molecule's typical ones by far more."], "members": [{"member": "Si–C", "r²SCAN+rVV10": -1.66, "r²SCAN": -1.33, "rev-vdW-DF2": -1.54, "PBE0-D3(BJ)": -1.68}, {"member": "Si–CH₃", "r²SCAN+rVV10": -1.36, "r²SCAN": -1.37, "rev-vdW-DF2": -1.31, "PBE0-D3(BJ)": -1.32}, {"member": "Si–H", "r²SCAN+rVV10": -1.11, "r²SCAN": -0.91, "rev-vdW-DF2": -1.09, "PBE0-D3(BJ)": -1.07}, {"member": "Si–Si", "r²SCAN+rVV10": -0.97, "r²SCAN": -0.68, "rev-vdW-DF2": -0.72, "PBE0-D3(BJ)": -1.0}], "agreement": {"margin": 0.1, "all methods": {"on_each_member's_sign": {"agree": 4, "disagree": 0}, "on_each_pair's_order": {"agree": 4, "disagree": 0, "too_close_to_tell": 2}}, "r²SCAN against r²SCAN+rVV10": {"on_each_member's_sign": {"agree": 4, "disagree": 0}, "on_each_pair's_order": {"agree": 5, "disagree": 0, "too_close_to_tell": 1}, "mean_difference": 0.202, "mean_absolute_difference_as_percent_of_the_mean_size": 16.3, "mean_absolute_difference_in_changes_between_members_as_percent_of_their_mean_size": 47.8}, "rev-vdW-DF2 against r²SCAN+rVV10": {"on_each_member's_sign": {"agree": 4, "disagree": 0}, "on_each_pair's_order": {"agree": 6, "disagree": 0}, "mean_difference": 0.11, "mean_absolute_difference_as_percent_of_the_mean_size": 8.6, "mean_absolute_difference_in_changes_between_members_as_percent_of_their_mean_size": 32.8}, "PBE0-D3(BJ) against r²SCAN+rVV10": {"on_each_member's_sign": {"agree": 4, "disagree": 0}, "on_each_pair's_order": {"agree": 5, "disagree": 0, "too_close_to_tell": 1}, "mean_difference": 0.0075, "mean_absolute_difference_as_percent_of_the_mean_size": 2.5, "mean_absolute_difference_in_changes_between_members_as_percent_of_their_mean_size": 11.6}}}, {"quantity": "a typical top over the free gas, in eV", "methods_and_checks": ["Plane-wave PAW DFT in VASP 6.6.1, at Γ, in periodic amorphous cells with no surface, which a learned potential quenched or annealed and DFT relaxed. The learned potential PET-MAD searched the bonds, and r²SCAN+rVV10 repeated a few. The other methods are single points at its structures. A molecule H–Y splits across a bond M–X, to give M–Y and X–H. It reacts, with no second one to help it, and energies have no zero-point term. A top is a path's highest saddle, and its barrier counts from the lowest minimum found before it, inside the film. A lowest value is among the few bonds that DFT repeated, and a typical one is a mean over about three near the potential's median. Energies over the free gas include the strain of making room in a cell of fixed volume, which a surface would spare, and which can outweigh the bonds' own energies in a dense film or for a large molecule. At a metal, Y usually ends among several cations, of which M is only one and needn't be the nearest, so a film's different bonds can give much the same products. In a silicate X may have no second Si, so that the reaction there cuts no bridge between two Si. These reactions missed our thin check against measurements: the lowest energies of reaction were about 1.1 eV (530%) too low, the measured ones lay between our lowest and typical ones, and one of three orders was wrong. In small molecules all four functionals put such tops about 0.2 eV (15%) under CCSD(T)'s, so their agreement doesn't bound the error. A typical value is also unsure by about 0.2 eV (11 to 27%), from the choice of bonds. In films with a metal, a harder search moved values by up to 0.4 eV (about half their size), and a large molecule's typical ones by far more."], "members": [{"member": "Si–C", "note": "It's over 3 bonds. The potential found a path of this reaction's own at only 12 of 24 random bonds. A doubt at one of them: The path's stretches weren't all joined by saddles' own descents, so it may have a further hump.", "r²SCAN+rVV10": 2.59, "r²SCAN": 2.9, "rev-vdW-DF2": 2.51, "PBE0-D3(BJ)": 2.5}, {"member": "Si–CH₃", "note": "It's over 3 bonds. A doubt at one of them: The path's stretches weren't all joined by saddles' own descents, so it may have a further hump.", "r²SCAN+rVV10": 1.37, "r²SCAN": 1.68, "rev-vdW-DF2": 1.35, "PBE0-D3(BJ)": 1.33}, {"member": "Si–H", "note": "It's over 3 bonds.", "r²SCAN+rVV10": 1.69, "r²SCAN": 2.01, "rev-vdW-DF2": 1.62, "PBE0-D3(BJ)": 1.65}, {"member": "Si–Si", "note": "It's over 3 bonds. The potential found a path of this reaction's own at only 8 of 40 random bonds.", "r²SCAN+rVV10": 1.62, "r²SCAN": 1.93, "rev-vdW-DF2": 1.61, "PBE0-D3(BJ)": 1.65}], "agreement": {"margin": 0.1, "all methods": {"on_each_member's_sign": {"agree": 4, "disagree": 0}, "on_each_pair's_order": {"agree": 5, "disagree": 0, "too_close_to_tell": 1}}, "r²SCAN against r²SCAN+rVV10": {"on_each_member's_sign": {"agree": 4, "disagree": 0}, "on_each_pair's_order": {"agree": 5, "disagree": 0, "too_close_to_tell": 1}, "mean_difference": 0.312, "mean_absolute_difference_as_percent_of_the_mean_size": 17.2, "mean_absolute_difference_in_changes_between_members_as_percent_of_their_mean_size": 0.8}, "rev-vdW-DF2 against r²SCAN+rVV10": {"on_each_member's_sign": {"agree": 4, "disagree": 0}, "on_each_pair's_order": {"agree": 5, "disagree": 0, "too_close_to_tell": 1}, "mean_difference": -0.045, "mean_absolute_difference_as_percent_of_the_mean_size": 2.5, "mean_absolute_difference_in_changes_between_members_as_percent_of_their_mean_size": 7.0}, "PBE0-D3(BJ) against r²SCAN+rVV10": {"on_each_member's_sign": {"agree": 4, "disagree": 0}, "on_each_pair's_order": {"agree": 5, "disagree": 0, "too_close_to_tell": 1}, "mean_difference": -0.035, "mean_absolute_difference_as_percent_of_the_mean_size": 2.8, "mean_absolute_difference_in_changes_between_members_as_percent_of_their_mean_size": 9.7}}}, {"quantity": "a typical barrier, in eV", "methods_and_checks": ["Plane-wave PAW DFT in VASP 6.6.1, at Γ, in periodic amorphous cells with no surface, which a learned potential quenched or annealed and DFT relaxed. The learned potential PET-MAD searched the bonds, and r²SCAN+rVV10 repeated a few. The other methods are single points at its structures. A molecule H–Y splits across a bond M–X, to give M–Y and X–H. It reacts, with no second one to help it, and energies have no zero-point term. A top is a path's highest saddle, and its barrier counts from the lowest minimum found before it, inside the film. A lowest value is among the few bonds that DFT repeated, and a typical one is a mean over about three near the potential's median. Energies over the free gas include the strain of making room in a cell of fixed volume, which a surface would spare, and which can outweigh the bonds' own energies in a dense film or for a large molecule. At a metal, Y usually ends among several cations, of which M is only one and needn't be the nearest, so a film's different bonds can give much the same products. In a silicate X may have no second Si, so that the reaction there cuts no bridge between two Si. These reactions missed our thin check against measurements: the lowest energies of reaction were about 1.1 eV (530%) too low, the measured ones lay between our lowest and typical ones, and one of three orders was wrong. In small molecules all four functionals put such tops about 0.2 eV (15%) under CCSD(T)'s, so their agreement doesn't bound the error. A typical value is also unsure by about 0.2 eV (11 to 27%), from the choice of bonds. In films with a metal, a harder search moved values by up to 0.4 eV (about half their size), and a large molecule's typical ones by far more."], "members": [{"member": "Si–C", "note": "It's over 3 bonds. The potential found a path of this reaction's own at only 12 of 24 random bonds. A doubt at one of them: The path's stretches weren't all joined by saddles' own descents, so it may have a further hump.", "r²SCAN+rVV10": 1.68, "r²SCAN": 1.69, "rev-vdW-DF2": 1.57, "PBE0-D3(BJ)": 1.7}, {"member": "Si–CH₃", "note": "It's over 3 bonds. A doubt at one of them: The path's stretches weren't all joined by saddles' own descents, so it may have a further hump.", "r²SCAN+rVV10": 1.22, "r²SCAN": 1.24, "rev-vdW-DF2": 1.16, "PBE0-D3(BJ)": 1.24}, {"member": "Si–H", "note": "It's over 3 bonds.", "r²SCAN+rVV10": 1.57, "r²SCAN": 1.59, "rev-vdW-DF2": 1.43, "PBE0-D3(BJ)": 1.59}, {"member": "Si–Si", "note": "It's over 3 bonds. The potential found a path of this reaction's own at only 8 of 40 random bonds.", "r²SCAN+rVV10": 1.52, "r²SCAN": 1.52, "rev-vdW-DF2": 1.46, "PBE0-D3(BJ)": 1.61}], "agreement": {"margin": 0.1, "all methods": {"on_each_member's_sign": {"agree": 4, "disagree": 0}, "on_each_pair's_order": {"agree": 3, "disagree": 0, "too_close_to_tell": 3}}, "r²SCAN against r²SCAN+rVV10": {"on_each_member's_sign": {"agree": 4, "disagree": 0}, "on_each_pair's_order": {"agree": 4, "disagree": 0, "too_close_to_tell": 2}, "mean_difference": 0.0125, "mean_absolute_difference_as_percent_of_the_mean_size": 0.8, "mean_absolute_difference_in_changes_between_members_as_percent_of_their_mean_size": 4.9}, "rev-vdW-DF2 against r²SCAN+rVV10": {"on_each_member's_sign": {"agree": 4, "disagree": 0}, "on_each_pair's_order": {"agree": 5, "disagree": 0, "too_close_to_tell": 1}, "mean_difference": -0.0925, "mean_absolute_difference_as_percent_of_the_mean_size": 6.2, "mean_absolute_difference_in_changes_between_members_as_percent_of_their_mean_size": 20.3}, "PBE0-D3(BJ) against r²SCAN+rVV10": {"on_each_member's_sign": {"agree": 4, "disagree": 0}, "on_each_pair's_order": {"agree": 4, "disagree": 0, "too_close_to_tell": 2}, "mean_difference": 0.0375, "mean_absolute_difference_as_percent_of_the_mean_size": 2.5, "mean_absolute_difference_in_changes_between_members_as_percent_of_their_mean_size": 14.7}}}, {"quantity": "a typical energy of reaction, in eV", "methods_and_checks": ["Plane-wave PAW DFT in VASP 6.6.1, at Γ, in periodic amorphous cells with no surface, which a learned potential quenched or annealed and DFT relaxed. The learned potential PET-MAD searched the bonds, and r²SCAN+rVV10 repeated a few. The other methods are single points at its structures. A molecule H–Y splits across a bond M–X, to give M–Y and X–H. It reacts, with no second one to help it, and energies have no zero-point term. A top is a path's highest saddle, and its barrier counts from the lowest minimum found before it, inside the film. A lowest value is among the few bonds that DFT repeated, and a typical one is a mean over about three near the potential's median. Energies over the free gas include the strain of making room in a cell of fixed volume, which a surface would spare, and which can outweigh the bonds' own energies in a dense film or for a large molecule. At a metal, Y usually ends among several cations, of which M is only one and needn't be the nearest, so a film's different bonds can give much the same products. In a silicate X may have no second Si, so that the reaction there cuts no bridge between two Si. These reactions missed our thin check against measurements: the lowest energies of reaction were about 1.1 eV (530%) too low, the measured ones lay between our lowest and typical ones, and one of three orders was wrong. In small molecules all four functionals put such tops about 0.2 eV (15%) under CCSD(T)'s, so their agreement doesn't bound the error. A typical value is also unsure by about 0.2 eV (11 to 27%), from the choice of bonds. In films with a metal, a harder search moved values by up to 0.4 eV (about half their size), and a large molecule's typical ones by far more."], "members": [{"member": "Si–C", "note": "It's over 3 bonds. The potential found a path of this reaction's own at only 12 of 24 random bonds.", "r²SCAN+rVV10": 0.84, "r²SCAN": 1.13, "rev-vdW-DF2": 0.9, "PBE0-D3(BJ)": 0.72}, {"member": "Si–CH₃", "note": "It's over 3 bonds.", "r²SCAN+rVV10": -1.29, "r²SCAN": -1.3, "rev-vdW-DF2": -1.25, "PBE0-D3(BJ)": -1.25}, {"member": "Si–H", "note": "It's over 3 bonds.", "r²SCAN+rVV10": -0.31, "r²SCAN": -0.1, "rev-vdW-DF2": -0.31, "PBE0-D3(BJ)": -0.33}, {"member": "Si–Si", "note": "It's over 3 bonds. The potential found a path of this reaction's own at only 8 of 40 random bonds.", "r²SCAN+rVV10": 0.1, "r²SCAN": 0.38, "rev-vdW-DF2": 0.18, "PBE0-D3(BJ)": 0.1}], "agreement": {"margin": 0.1, "all methods": {"on_each_member's_sign": {"agree": 2, "disagree": 0, "too_close_to_tell": 2}, "on_each_pair's_order": {"agree": 6, "disagree": 0}}, "r²SCAN against r²SCAN+rVV10": {"on_each_member's_sign": {"agree": 2, "disagree": 0, "too_close_to_tell": 2}, "on_each_pair's_order": {"agree": 6, "disagree": 0}, "mean_difference": 0.192, "mean_absolute_difference_as_percent_of_the_mean_size": 31.1, "mean_absolute_difference_in_changes_between_members_as_percent_of_their_mean_size": 14.3}, "rev-vdW-DF2 against r²SCAN+rVV10": {"on_each_member's_sign": {"agree": 3, "disagree": 0, "too_close_to_tell": 1}, "on_each_pair's_order": {"agree": 6, "disagree": 0}, "mean_difference": 0.045, "mean_absolute_difference_as_percent_of_the_mean_size": 7.1, "mean_absolute_difference_in_changes_between_members_as_percent_of_their_mean_size": 3.8}, "PBE0-D3(BJ) against r²SCAN+rVV10": {"on_each_member's_sign": {"agree": 3, "disagree": 0, "too_close_to_tell": 1}, "on_each_pair's_order": {"agree": 6, "disagree": 0}, "mean_difference": -0.025, "mean_absolute_difference_as_percent_of_the_mean_size": 7.1, "mean_absolute_difference_in_changes_between_members_as_percent_of_their_mean_size": 7.4}}}]}